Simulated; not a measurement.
{"formula": "RbPt3AlO8", "space_group": "Cm", "property": "band gap", "method": {"name": "HSE06, without phonons or spin–orbit coupling, but for the values that name the coupling", "program": "dft", "known_error": "We have no test on such crystals, and in our tests on nine compounds of Pd, Pt or Ir without moments, none an oxide, fluoride or chloride, HSE06 missed the measured gap by 0.3 eV on average, either way."}, "notes": ["If this gap lies between the filled and the empty d levels of Pt, excitations within that shell can absorb light far below it.", "HSE06's band edges were sought on its k-mesh, at points where the ground state's bands lie at or near their edges, and where its own levels pointed to a narrower gap. So a place that symmetry doesn't fix is usually taken from those bands, and is only rough.", "The change that spin–orbit coupling makes to the gap is from HSE06 made self-consistent with it.", "Coordinates of k are in the reciprocal axes of the conventional cell."], "caution": "The crystal's structure or ground state is in some doubt; see the notes after the results.", "structure": {"cell": {"a": 14.363, "b": 3.083, "c": 9.697, "beta": 133.94}, "sites": [["Rb", "2a", 0, 0, 0], ["Pt", "2a", 0.1344, 0, 0.8032], ["Pt", "2a", 0.6634, 0, 0.5027], ["Pt", "2a", 0.8497, 0, 0.1772], ["Al", "2a", 0.3357, 0, 0.485], ["O", "2a", 0.0415, 0, 0.3468], ["O", "2a", 0.2899, 0, 0.6359], ["O", "2a", 0.345, 0, 0.3026], ["O", "2a", 0.3358, 0, 0.0247], ["O", "2a", 0.6535, 0, 0.9598], ["O", "2a", 0.6151, 0, 0.6555], ["O", "2a", 0.7131, 0, 0.3558], ["O", "2a", 0.9437, 0, 0.6206]], "relaxed_in": "r²SCAN", "starting_structure": "a guess, made by putting other elements into another crystal's structure, and relaxing or resizing it with learned potentials"}, "values": {"band_gap_eV": 2.87, "gap_type": "indirect", "valence_top_at": "zone-boundary point k = (1, 0, 0)", "conduction_bottom_at": "near k = (0, 0.46, 0.5)", "least_direct_gap_eV": 3.0, "least_direct_gap_at": "zone-boundary point k = (1, 0, 0)", "band_gap_with_spin_orbit_eV": 2.91, "least_direct_gap_with_spin_orbit_eV": 3.05}, "ground_state": {"method": "r²SCAN", "program": "dft", "energy_above_hull_meV_per_atom": 0, "band_gap_eV": 1.54, "band_gap_with_spin_orbit_eV": 1.56, "magnetic_order": "none"}, "notes_on_the_results": {"notes": ["The remaining notes are on the crystal's structure and ground state.", "The crystal's relaxation moved far from the starting structure."]}, "run_times": {"this_property": ["HSE06 single point with band energies, 2 runs (13 atoms): 10 s (24 k-points, bands at 2 k-points) and 40 s (81 k-points, bands at 9 k-points) on 16 vCPUs (Intel Xeon).", "HSE06+SOC single point with band energies (13 atoms, 24 k-points, bands at 2 k-points): 71 s on 16 vCPUs (Intel Xeon).", "Together these used 32 vCPU-minutes."]}}